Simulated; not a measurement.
{"formula": "Mg3SnSe4", "space_group": "I-42m", "property": "band gap under pressure", "method": {"name": "r²SCAN+rVV10, from cells of slightly less and more volume with the shape and atoms relaxed, at 0 K", "program": "dft", "known_error": "In our tests of r²SCAN on nine mostly stiff crystals without moments, the gap's dE/d ln V was on average 1.0 eV from the measured one and its dE/dP 7 meV per GPa, though a soft crystal's error per GPa can be many times that."}, "notes": ["The slopes leave out spin–orbit coupling, which can change them.", "The remaining notes are on the crystal's structure and ground state.", "The gap in r²SCAN+rVV10 is typically 20 to 30% too narrow, by our tests."], "caution": "Some of these results are doubtful; see the notes after them.", "structure": {"cell": {"a": 6.158, "c": 12.08}, "sites": [["Mg", "2a", 0, 0, 0], ["Mg", "4d", 0, 0.5, 0.25], ["Sn", "2b", 0, 0, 0.5], ["Se", "8i", 0.2265, 0.2265, 0.1355]], "relaxed_in": "r²SCAN+rVV10", "starting_structure": "a calculated one from the Alexandria database"}, "values": {"gap_slope_with_pressure_meV_per_GPa": -71.5, "gap_slope_with_log_volume_eV": 3.28, "least_direct_gap_slope_with_log_volume_eV": 1.47, "hydrostatic_bulk_modulus_GPa": 45.8}, "ground_state": {"method": "r²SCAN+rVV10", "program": "dft", "energy_above_hull_meV_per_atom": 151, "band_gap_eV": 1.23, "band_gap_with_spin_orbit_eV": 1.19, "magnetic_order": "none"}, "notes_on_the_results": {"notes": ["With 2% less and more volume (steps of 0.02 in ln V), and the shape and atoms relaxed, the pressure changes by +0.95 and −0.88 GPa, which is a bulk modulus of 45.8 GPa. Each 1% of volume changes a by 0.27% and c by 0.46%.", "The r²SCAN+rVV10 gap changes by −66 meV when squeezed and by +65 meV when stretched, so dE/d ln V is 3.28 eV and dE/dP is −71.5 meV per GPa.", "The least direct gap changes by −30 meV when squeezed and by +29 meV when stretched, so its dE/d ln V is 1.47 eV and its dE/dP is −32.2 meV per GPa.", "In this method a strain lowers the structure's energy, so it is mechanically unstable, and these results are for it with its symmetry kept."]}, "run_times": {"this_property": ["r²SCAN+rVV10 relaxation in a fixed cell, 7 runs (8 atoms, 200 k-points): from 7 s (2 steps) to 15 s (1 step) on 16 vCPUs, summing to 87 s.", "r²SCAN+rVV10 single point with band energies, 3 runs (8 atoms, bands at 32 k-points): from 18 s (36 k-points) to 20 s (75 k-points) on 4 vCPUs (Intel Xeon), summing to 57 s.", "Together these used 27 vCPU-minutes."]}}